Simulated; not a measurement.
{"formula": "LaCo2Sb2", "space_group": "P4/nmm", "property": "electric field gradients and quadrupole couplings", "method": {"name": "r²SCAN", "program": "dft", "known_error": "In our tests on 74 crystals, none a known magnet or with a U, 83 quadrupole couplings lay typically 10% from the measured ones, but small ones can be far off, and in four salts with nearly degenerate d orbitals Fe's Mössbauer splittings were mostly 1.6 to 3 times too large."}, "notes": ["The gradients are for atoms at rest. Vzz is the tensor's principal value of largest size. A coupling is the size of eQVzz/h, for the isotope's tabulated quadrupole moment Q (Stone, IAEA, INDC(NDS)-0833, 2021). A site's number counts its element's sites in the structure's order.", "Spin–orbit coupling is left out, which can move the gradients at and beside Sb. In our tests it moved some heavy elements' by next to nothing, and Bi's in Bi₂Se₃ by over half.", "The gradients are those of the magnetic state, whose order, uneven filling of the orbitals or slight distortion can give a site a gradient or an asymmetry that the structure's symmetry forbids. Where it makes a site's atoms differ, the largest is given. An NQR line leaves out the hyperfine field of that order, which would split it.", "The remaining notes are on the crystal's structure and ground state.", "r²SCAN puts the magnetic metals Cr, Fe and Co too low in energy beside many of their compounds, so one that has been made can seem unstable, most of all where that element is among its competing phases.", "r²SCAN can give a metal moments that are too large, or that the real one lacks, and can choose the wrong order."], "caution": "Some of these results are doubtful; see the notes after them.", "values": {"sites": {"La": {"Vzz_1e21_V_per_m2": 0.92, "asymmetry": 0.0, "isotope": "139La", "quadrupole_coupling_size_MHz": 4.58, "highest_NQR_line_MHz": 0.98}, "Co1": {"Vzz_1e21_V_per_m2": -5.05, "asymmetry": 0.0, "isotope": "59Co", "quadrupole_coupling_size_MHz": 51.3, "highest_NQR_line_MHz": 11.0}, "Co2": {"Vzz_1e21_V_per_m2": -3.56, "asymmetry": 0.0, "isotope": "59Co", "quadrupole_coupling_size_MHz": 36.1, "highest_NQR_line_MHz": 7.74}, "Sb1": {"Vzz_1e21_V_per_m2": -15.4, "asymmetry": 0.0, "Vzz_axis": "along c", "isotope": "121Sb", "quadrupole_coupling_size_MHz": 203, "highest_NQR_line_MHz": 60.8}, "Sb2": {"Vzz_1e21_V_per_m2": -0.2, "asymmetry": 0.0, "Vzz_axis": "along c (towards a neighbouring Co)", "isotope": "121Sb", "quadrupole_coupling_size_MHz": 2.58, "highest_NQR_line_MHz": 0.773}}}, "structure": {"origin_choice": 2, "cell": {"a": 4.475, "c": 9.945}, "sites": [["La", "2c", 0.25, 0.25, 0.2418], ["Co", "2a", 0.75, 0.25, 0], ["Co", "2c", 0.25, 0.25, 0.6166], ["Sb", "2b", 0.75, 0.25, 0.5], ["Sb", "2c", 0.25, 0.25, 0.8708]], "relaxed_in": "r²SCAN", "starting_structure": "a calculated one from the Open Quantum Materials Database"}, "ground_state": {"method": "r²SCAN", "program": "dft", "energy_above_hull_meV_per_atom": 152, "magnetic_order": "ferromagnetic", "kind_of_order_is_decided_in_this_method": false}, "notes_on_the_results": {"notes": ["At Sb2, a coarser mesh of k-points changes the gradient by 9%.", "By Löwdin's projections, Sb1's p orbital along the axis of Vzz holds 1.29 electrons, and the two across it 1.10 each on average; Sb2's p orbital along the axis of Vzz holds 1.24 electrons, and the two across it 1.24 each on average. These counts move charge from anions to cations, so they compare only between sites with like neighbours, and to about 0.03 electron. In our tests an imbalance of under 0.2 electron followed the gradient poorly.", "At La, Co1 and Co2, a coarser mesh of k-points may change the gradient by up to a quarter, or by 0.04 × 10²¹ V/m² where it is small.", "The remaining notes are on the crystal's structure and ground state.", "The magnetic order is undecided, since the lowest states are too close to rank with confidence."]}, "run_times": {"this_property": ["r²SCAN single point with electric field gradients, 2 runs (10 atoms, spin-polarised): 53 s (968 k-points) and 97 s (1,944 k-points) on 16 vCPUs (AMD EPYC).", "r²SCAN single point (10 atoms, 486 k-points, spin-polarised): 39 s on 16 vCPUs (AMD EPYC).", "Together these used 50 vCPU-minutes."]}}